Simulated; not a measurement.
{"formula": "AgF", "space_group": "Fm-3m", "property": "relaxed structure and ground state", "method": {"name": "PBEsol", "program": "VASP 6.6.1", "in_general": "The crystal is relaxed with density functional theory in VASP, a plane-wave PAW code, using PBEsol, a GGA functional, with spin. DFT starts from a learned potential's guess (PET-MAD or PET-OMat) where that lies near the starting structure, and from the starting structure too where the guess goes far. A few collinear magnetic orders are tried wherever a moment survives, and the relaxation keeps the starting symmetry unless such an order lowers it. All this is at 0 K, for perfectly ordered crystals, without zero-point energy, spin–orbit coupling, a Hubbard U or long-range dispersion forces. VASP gives the energies, forces and stresses, and our own optimiser moves the atoms and the cell, with the stress corrected for the finite cutoff."}, "structure": {"cell": {"a": 4.889}, "sites": [["Ag", "4a", 0, 0, 0], ["F", "4b", 0.5, 0.5, 0.5]], "relaxed_in": "PBEsol", "starting_structure": "a measured one from the Crystallography Open Database", "before_relaxation": {"space_group": "Fm-3m", "cell": {"a": 4.92}, "sites": [["Ag", "4a", 0, 0, 0], ["F", "4b", 0.5, 0.5, 0.5]]}}, "values": {"volume_Å3_per_atom": 14.61, "density_g_per_cm3": 7.21, "formation_energy_eV_per_atom": -0.837, "band_gap_eV": 0.0, "magnetic_order": "none"}, "measured": ["Measured at an unlisted temperature: a = 4.920 Å (Wyckoff, Crystal Structures, volume 1, 1963; COD 9008598). The relaxed volume is 1.9% smaller."], "notes_on_the_results": {"notes": ["Relaxed AgF: space group Fm-3m, 2 atoms in the primitive cell, 14.61 Å³ per atom, 7.21 g/cm³", "Neighbours: Ag has 6 F at 2.44 Å [AgF₆ octahedron]. F has 6 Ag at 2.44 Å. The shortest Ag–Ag distance is 3.46 Å.", "Formation energy: −0.837 eV per atom, from fcc Ag (space group Fm-3m) and F₂ molecules.", "Magnetism: no moments. No lower state came from starting with parallel or opposed spins.", "Band gap (PBEsol): none, so it is a metal. The density of states at the Fermi level, averaged over about 0.1 eV, is 0.30 per eV per atom."]}, "run_times": {"this_calculation": ["VASP, PBEsol single point, 6 runs (light settings): from 6 s (2 atoms, 432 k-points) to 18 s (4 atoms, 256 k-points, spin-polarised) on 16 vCPUs, summing to 71 s.", "The learned potential PET-OMat, finite-difference Hessian to precondition DFT's relaxation, 2 runs (2 atoms): 10 s each on 4 vCPUs.", "VASP, PBEsol relaxation, 2 runs (2 atoms): 24 s (12×12×12 k-mesh, 2 steps) and 35 s (15×15×15 k-mesh, 3 steps) on 16 vCPUs (AMD EPYC).", "VASP, PBEsol single point with band energies (2 atoms, 11×11×11 k-mesh, bands at 132 k-points): 13 s on 16 vCPUs (AMD EPYC).", "Together these used 39 vCPU-minutes."]}}